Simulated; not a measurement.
{"formula": "BaSc2Te4", "space_group": "Pnma", "property": "a calculation that gave no result", "of": {"calculation": "the electrons' response", "settings": {"functional": "hse06"}}, "method": {"name": "the electrons' response in HSE06, for the crystal as relaxed in r²SCAN+rVV10", "program": "dft"}, "notes": ["The remaining notes are on the crystal's structure and ground state.", "Without spin–orbit coupling, a narrow gap in r²SCAN+rVV10 of a compound of Sb, Te, Hg or Tl can be too wide as well as too narrow.", "With spin–orbit coupling a gap in r²SCAN+rVV10 is usually too narrow, so it needn't be nearer the real one than the gap without."], "caution": "The crystal's structure or ground state is in some doubt; see the notes after the results.", "structure": {"cell": {"a": 13.349, "b": 4.284, "c": 15.595}, "sites": [["Ba", "4c", 0.2374, 0.25, 0.1718], ["Sc", "4c", 0.0561, 0.25, 0.3904], ["Sc", "4c", 0.0804, 0.25, 0.9035], ["Te", "4c", 0.0882, 0.25, 0.5738], ["Te", "4c", 0.297, 0.25, 0.8502], ["Te", "4c", 0.3781, 0.25, 0.5264], ["Te", "4c", 0.4716, 0.25, 0.2845]], "relaxed_in": "r²SCAN+rVV10", "starting_structure": "a calculated one from the Materials Project"}, "ground_state": {"method": "r²SCAN+rVV10", "program": "dft", "energy_above_hull_meV_per_atom": 0, "magnetic_order": "none"}, "notes_on_the_results": {"notes": ["It was stopped before it finished.", "The remaining notes are on the crystal's structure and ground state.", "The ground state's band edges weren't searched for again with spin–orbit coupling, so its gap with that may be too wide."]}, "run_times": {"this_calculation": ["HSE06 single point (28 atoms, 12 k-points): 79 s on 16 vCPUs (AMD EPYC).", "HSE06 DFPT permittivity and Born charges with their ground state, unfinished (28 atoms, 12 k-points): 10 h on 32 vCPUs (AMD EPYC).", "Together these used 320 vCPU-hours."]}}